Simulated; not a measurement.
{"formula": "K2BeMnCl6", "space_group": "R32", "property": "band gap", "method": {"name": "HSE06, without phonons or spin–orbit coupling", "program": "dft"}, "notes": ["The least direct gap is taken within one spin.", "Excitations within a partly filled d shell can absorb light far below this gap.", "The remaining notes are on the crystal's structure and ground state.", "r²SCAN+U+rVV10 can choose the wrong magnetic order, or give one to a crystal that really has none."], "caution": "The crystal's structure or ground state is in some doubt; see the notes after the results.", "structure": {"cell": {"a": 7.153, "c": 20.747}, "sites": [["K", "6c", 0, 0, 0.2545], ["Be", "3a", 0, 0, 0], ["Mn", "3b", 0, 0, 0.5], ["Cl", "9d", 0.2698, 0, 0], ["Cl", "9e", 0.6797, 0, 0.5]], "relaxed_in": "r²SCAN+U+rVV10 (U = 1.7 eV on Mn)", "starting_structure": "a calculated one from the Alexandria database"}, "values": {"band_gap_eV": 4.96, "gap_type": "between opposite spins", "valence_top_at": "Γ", "conduction_bottom_at": "Γ", "least_direct_gap_eV": 5.45, "least_direct_gap_at": "Γ", "sizes_of_the_largest_moments_within_atomic_spheres_μB": {"Mn": 4.28}}, "ground_state": {"method": "r²SCAN+U+rVV10", "program": "dft", "energy_above_hull_meV_per_atom": 142, "band_gap_eV": 4.14, "magnetic_order": "ferromagnetic", "kind_of_order_is_decided_in_this_method": false}, "notes_on_the_results": {"notes": ["The valence top is in the majority spin, and the conduction bottom in the other.", "The remaining notes are on the crystal's structure and ground state.", "The magnetic order is undecided, since the lowest states are too close to rank with confidence. The spins lie 7.2 Å or more apart and hardly couple, so they would be paramagnetic at all but the lowest temperatures.", "The gap depends on the order: in r²SCAN+U+rVV10 and on the same k-points, another state, with opposed spins and no net moment, has a gap that is 0.09 eV wider."], "on_the_method": {"known_error": "We have no test on such salts of divalent manganese, and in our tests on ten ionic halides without moments, to which it gave 4 to 6 eV, HSE06 was 1.1 to 2.6 eV narrower than the measured band gap."}}, "run_times": {"this_property": ["HSE06 single point with band energies (10 atoms, 25 k-points, bands at 3 k-points, spin-polarised): 46 s on 16 vCPUs (Intel Xeon)."]}}